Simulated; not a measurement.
{"step": "AlF* → Al* + F*", "face": "W(110)", "about": "Part of a network of reactions for the thermal atomic layer deposition of W on itself. The slab was cut from the crystal at rev-vdW-DF2's lattice (a = 3.172 Å), and is 6.7 Å thick, with its lowest 50% of atoms held. In rev-vdW-DF2's tests of this slab with Cl, CO and an adatom, a finer k-mesh than the energies' moved an energy of adsorption by up to 0.04 eV (2.1%), a wider cell (where the site was the same) by 0.010 eV (0.5%), and more held layers by 0.02 eV (0.8%), where the percentages are of those energies' mean size.", "method": "Plane-wave PAW DFT in our DFT code. rev-vdW-DF2 made the structures and vibrations, from starts that learned potentials proposed, and r²SCAN+rVV10, optB88-vdW and RPBE are single points on those structures. optB88-vdW is close kin to rev-vdW-DF2, so their agreement shows little, and RPBE has no dispersion, so it binds large fragments too weakly. A star marks what is adsorbed. Each fragment is alone in its cell on a clean face, where a film that grows is crowded and rough. Energies are electronic, with no zero-point energy unless they say so. The slab is W64, with its lowest 32 atoms held, in a cell of 1.14 nm² by 22.5 Å, with a dipole correction. Its k-mesh is 3×3 for structures and 3×3 for energies, which are extrapolated from a Gaussian smearing of 0.2 eV. Each energy had a search for lower electronic states. rev-vdW-DF2's also tested for a magnet, and the other methods have spin only where it found one. Wavenumbers are with the slab held still, so by the reduced mass the stretch of a bond to one of its atoms is too low, by up to about half where that atom is much the lighter. Reactants and products are each at their lowest found, and apart, from runs that aren't among those timed here. Free molecules and solids were relaxed in rev-vdW-DF2 too, in cells and meshes of their own, and each method has one cutoff for them and the slab. Atoms count as bonded within 1.22 times the sum of their covalent radii plus 0.1 Å, and hollows of different stacking aren't told apart.", "search": "The learned potential PET-MAD began 18 scans and 40 guesses with the bonds half made, and refined the lowest, which it also tried at 24 other places. Another learned potential climbed from 32 copies of the lowest tops. DFT tried 3 of the lowest paths, and a lower one may exist. Moves between sites and conformers are taken to be faster than the step. One calculator jumped between all these structures, which is the likely cause of any warning on its trajectory's energy.", "known_errors": ["Against 15 barriers of small molecules on Ru, Rh, Ir and NiAl, derived from measurements (three are those of functionals that match molecular beams, one of them RPBE), the mean absolute error was 0.41 eV (46% of the mean size) in rev-vdW-DF2, 0.50 (55%) in r²SCAN+rVV10, 0.35 (39%) in optB88-vdW and 0.16 (18%) in RPBE. On average rev-vdW-DF2 put the 7 from the gas 0.56 eV (77%) too low, the 5 splittings on the surface 0.29 eV (31%) too low and the 3 recombinations 0.28 eV (22%) too high. In rev-vdW-DF2, 29 differences between them of over 0.2 eV (0.87 on average) were 58% off, and 86% had the right sign. So rev-vdW-DF2 missed our pass mark (0.2 eV and 25%, with differences under 50% off and 85% right in sign). RPBE met it. Trends between faces are barely tested. No measured case had a halogen, a precursor or a large ligand, or was on Mo or a silicide.", "In all 26 whole reactions that were checked against tabulated enthalpies (of metal halides, carbonyls and RuO₄), all four methods put the way from the gaseous precursor to the film too far uphill, by a mean 1.6 to 1.9 eV a molecule (47% to 57% of the mean size). Their spread doesn't show this error, and how it's shared among the steps is unknown.", "A random 162 steps were searched again on PET-MAD alone, about three times as hard and from another seed. In rev-vdW-DF2 its top was over 0.1 eV lower (about 14% of a typical barrier) in 24, and that much higher in 11. Only 10 of the lower ones were converged saddles that lead to the products, and those were at most 0.5 eV lower.", "As a test of the program alone, VASP made r²SCAN+rVV10 single points on the same structures for 1099 steps of smaller fragments without spin. Its barriers differed from our DFT code's by a mean 0.004 eV (0.6% of their mean size), and by at most 0.03."], "outcome": "The top is a saddle that was converged on DFT's forces, with a negative curvature along its mode. DFT relaxations from its two sides gave the structures before and after it. Those could stop at 0.05 eV/Å, so either may be a shelf and no true minimum.", "top_above_the_reactants_eV": {"rev-vdW-DF2": 1.11, "r²SCAN+rVV10": 1.22, "optB88-vdW": 1.11, "RPBE": 1.3, "range": "0.19 eV, 16% of their mean size (0.11 eV without RPBE)"}, "top_above_the_free_molecule_eV": {"rev-vdW-DF2": -1.54, "r²SCAN+rVV10": -1.99, "optB88-vdW": -1.46, "RPBE": -1.11, "range": "0.88 eV, 58% of their mean size (0.53 eV without RPBE)", "signs": "agree"}, "reaction_energy_eV": {"rev-vdW-DF2": 0.79, "r²SCAN+rVV10": 0.79, "optB88-vdW": 0.81, "RPBE": 1.05, "range": "0.26 eV, 30% of their mean size (0.02 eV without RPBE)", "signs": "agree"}, "rates": {"about": "By transition-state theory, at kT/h over the highest in free energy of the top and the two sides, with no tunnelling, diffusion or count of equivalent paths. Where two fragments meet, a constant is per site, and is to be multiplied by both coverages. The adsorbate's atoms vibrate harmonically on a rigid slab, with imaginary modes and those under 50 cm⁻¹ raised to that, which understates the entropy of what is loosely bound.", "°C": [200, 300, 400], "forward": {"rev-vdW-DF2_zero_point_change_to_the_top_eV": -0.02, "rev-vdW-DF2_prefactor_over_the_top_at_300_°C_per_s": "1.3e+12", "log10_rate_constant_per_s": {"rev-vdW-DF2": [0.6, 2.6, 4.0], "r²SCAN+rVV10": [-0.7, 1.6, 3.2], "optB88-vdW": [0.5, 2.5, 4.0], "RPBE": [-1.5, 0.9, 2.6], "range": [2.1, 1.7, 1.4], "range_without_RPBE": [1.3, 1.0, 0.8]}}, "backward": {"rev-vdW-DF2_zero_point_change_to_the_top_eV": -0.01, "rev-vdW-DF2_prefactor_over_the_top_at_300_°C_per_s": "4.0e+12", "log10_rate_constant_per_s": {"rev-vdW-DF2": [9.4, 9.9, 10.4], "r²SCAN+rVV10": [8.0, 8.9, 9.4], "optB88-vdW": [9.5, 10.0, 10.4], "RPBE": [10.0, 10.5, 10.8], "range": [2.0, 1.6, 1.4], "range_without_RPBE": [1.5, 1.1, 1.0]}}, "from_the_gas": {"about": "Of an ideal gas that is trapped at every collision, and then either leaves or takes this step, on 15 sites a nm².", "collisions_per_site_and_s_at_10_Pa": [12000.0, 11000.0, 10000.0], "log10_chance_per_collision": {"rev-vdW-DF2": [0.0, 0.0, 0.0], "r²SCAN+rVV10": [0.0, 0.0, 0.0], "optB88-vdW": [0.0, 0.0, 0.0], "RPBE": [0.0, 0.0, 0.0], "range": [0.0, 0.0, 0.0], "range_without_RPBE": [0.0, 0.0, 0.0]}}}, "in_rev-vdW-DF2": {"apart": {"AlF*": "Al to 4 W", "Al*": "Al to 4 W", "F*": "F to 2 W"}, "along_the_path": {"before": {"eV_against_the_top_on_the_structures_mesh": -1.11, "parting_Al1–F2_Å": 1.66, "bonded": "Al to 4 W"}, "top": {"eV_against_the_top_on_the_structures_mesh": 0.0, "parting_Al1–F2_Å": 2.63, "bonded": "Al to 4 W; F to 1 W"}, "after": {"eV_against_the_top_on_the_structures_mesh": -0.23, "parting_Al1–F2_Å": 3.83, "bonded": "Al to 4 W; F to 3 W"}}, "at_the_top": {"bonds_to_the_slab_Å": {"Al1–W(s)": [2.6, 2.6, 2.88, 2.95], "F2–W(s)": [1.97]}, "bader_charge_e": 0.09, "bader_charges_e": {"Al1": 0.8, "F2": -0.71}, "work_function_eV": {"clean": 5.02, "with_it": 4.93}, "d_band_centre_of_the_bonded_atoms_when_clean_eV": 0.0, "largest_move_of_a_slab_atom_Å": 0.22, "wavenumbers_cm-1": "102i 121 123 188 266 473", "structure_Å": "Al1 0.00 0.00 2.00; F2 2.15 -1.51 2.17; W(s) -0.85 -1.43 -0.01; W(s) -1.73 1.22 0.04; W(s) 1.93 -1.36 0.22; W(s) 1.06 1.27 -0.01"}}, "notes": ["No barrier was sought between the gas and its adsorbed state."], "run_times": ["a search for a fragment's poses with the learned potential PET-MAD (66 atoms): 98 s on 16 vCPUs (Intel Xeon).", "a search for a step's saddles with the learned potential PET-MAD (66 atoms): 630 s on 16 vCPUs (Intel Xeon).", "rev-vdW-DF2 search for a saddle and its ends in our DFT code, with the learned potential PET-MAD choosing the steps, 2 runs (66 atoms): 802 to 1,118 s each on 16 vCPUs (AMD EPYC).", "rev-vdW-DF2 relaxation of a slab in our DFT code (64 atoms): 78 s on 16 vCPUs (Intel Xeon).", "rev-vdW-DF2 single point on a slab in our DFT code, with a search for lower electronic states, 3 runs (64 to 66 atoms): 35 to 337 s each on 16 vCPUs (AMD EPYC).", "r²SCAN+rVV10 single point on a slab in our DFT code, with a search for lower electronic states, 2 runs (64 to 66 atoms): 182 to 196 s each on 16 vCPUs (Intel Xeon).", "optB88-vdW single point on a slab in our DFT code, with a search for lower electronic states, 2 runs (64 to 66 atoms): 41 to 75 s each on 16 vCPUs (AMD EPYC).", "RPBE single point on a slab in our DFT code, with a search for lower electronic states, 2 runs (64 to 66 atoms): 31 to 36 s each on 16 vCPUs (AMD EPYC).", "searches for saddles and their ends with a learned potential, and not DFT (66 atoms): 10 s on one shared H100.", "rev-vdW-DF2 force constants of an adsorbate by finite differences in our DFT code (66 atoms): 826 s on 16 vCPUs (Intel Xeon)."]}